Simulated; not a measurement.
{"formula": "Ti4AuSbN2", "space_group": "P-6m2", "property": "plasma frequency and Fermi velocity", "method": {"name": "r²SCAN", "program": "The DFT code and BoltzTraP2 26.3.1", "known_error": "In our tests on 28 metals, its plasma frequencies missed the measured ones by 13% in the median and were mostly too high, most of all in the magnets Fe and FeSn, at 1.7 and 2.6 times the measured."}, "notes": ["BoltzTraP2 interpolated the bands from 966 irreducible k-points. The sums over the Fermi surface are at 300 K, without spin–orbit coupling. The plasma frequency is Drude's, unscreened. All electrons are taken to have one mean free path λ, which isn't calculated. Correlations that make electrons heavier are left out.", "These are the figures of the magnetic order that is given, and can change much with that order."], "caution": "The crystal's structure or ground state is in some doubt; see the notes after the results.", "structure": {"cell": {"a": 3.132, "c": 13.103}, "sites": [["Ti", "2g", 0, 0, 0.3317], ["Ti", "2h", "1/3", "2/3", 0.1668], ["Au", "1a", 0, 0, 0], ["Sb", "1d", "1/3", "2/3", 0.5], ["N", "2i", "2/3", "1/3", 0.248]], "relaxed_in": "r²SCAN", "starting_structure": "a calculated one from the Open Quantum Materials Database"}, "values": {"plasma_frequency_eV": 3.81, "rms_fermi_velocity_1e5_m_per_s": 2.78, "resistivity_times_mean_free_path_1e-16_ohm_m2": 10.8, "lowest_plasma_frequency_eV": 2.16, "highest_plasma_frequency_eV": 4.41, "resistivity_times_mean_free_path_along_best_axis_1e-16_ohm_m2": 8.32, "resistivity_times_mean_free_path_along_worst_axis_1e-16_ohm_m2": 27.4, "spin_polarisation_of_current_percent": -4}, "ground_state": {"method": "r²SCAN", "program": "dft", "energy_above_hull_meV_per_atom": 121, "magnetic_order": "ferromagnetic", "kind_of_order_is_decided_in_this_method": false}, "notes_on_the_results": {"notes": ["The plasma frequency is 4.41 eV in the ab plane and 2.16 along c, with a root mean square of 3.81.", "The resistivity times λ is 8.32 × 10⁻¹⁶ Ω m² in the ab plane and 27.4 along c, with a harmonic mean of 10.8.", "The mean plasma frequency is 2.65 eV for the majority spin and 2.74 eV for the minority spin, which add in squares. In these sums the two spins have 0.55 and 0.45 states per eV and atom, with root-mean-square velocities of 2.60 and 2.99 × 10⁵ m/s. With one relaxation time, the current's spin polarisation is 4%, in favour of the minority spin.", "The remaining notes are on the crystal's structure and ground state.", "The magnetic order is undecided, since the lowest states are too close to rank with confidence. DFT often gives a metal weak moments that the real one lacks, so this one's may not be real."]}, "run_times": {"this_property": ["r²SCAN single point with band energies, 7 runs (8 atoms, 1,024 k-points, spin-polarised): from 13 s (bands at 144 k-points) to 37 s (bands at 320 k-points) on 16 vCPUs, summing to 3.0 min.", "BoltzTraP2, band interpolation and Boltzmann transport, 4 runs (8 atoms, 12 bands): from 5 s (81 irreducible k-points) to 13 s (966 irreducible k-points) on 4 vCPUs (Intel Xeon), summing to 30 s.", "Together these used 51 vCPU-minutes."]}}